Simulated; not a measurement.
{"formula": "CdZn4Se5", "space_group": "P3m1", "property": "elastic stiffness", "method": {"name": "r²SCAN, from the stresses under strains of about 1% with the atoms relaxed, at 0 K", "program": "dft", "known_error": "In our tests of r²SCAN on semiconductors and insulators without moments, the bulk modulus was typically 6% from the measured one (167 crystals), and the shear modulus 4%, mostly too high (57)."}, "notes": ["The constants are the independent ones, in Voigt's notation, with x along a and y in the plane of a and b.", "The first three moduli are a polycrystal's, as Hill's means of Reuss's and Voigt's bounds, and they give the sound speeds and the Debye temperature. The hydrostatic bulk modulus is a single crystal's, in the limit of zero pressure. The minimum conductivity is Cahill's estimate of what vibrations alone would carry in the same solid fully disordered, at high temperature, and isn't the crystal's.", "An elastically stable crystal can still have unstable vibrations.", "The remaining notes are on the crystal's structure and ground state.", "The gap in r²SCAN is typically 20 to 30% too narrow, by our tests."], "caution": "The crystal's structure or ground state is in some doubt; see the notes after the results.", "values": {"bulk_modulus_GPa": 61.0, "shear_modulus_GPa": 25.0, "young_modulus_GPa": 66.1, "poisson_ratio": 0.32, "elastically_stable": true, "elastic_constants_GPa": {"C11": 94.7, "C12": 45.9, "C13": 37.3, "C33": 120, "C44": 20.6, "C14": 0.1}, "density_g_per_cm3": 5.34, "hydrostatic_bulk_modulus_GPa": 60.9, "bulk_modulus_bounds_GPa": [60.9, 61.1], "shear_modulus_bounds_GPa": [24.4, 25.7], "universal_anisotropy_index": 0.28, "bulk_over_shear_modulus": 2.44, "young_moduli_along_x_y_z_GPa": [68.9, 68.9, 100], "linear_compressibilities_along_x_y_z_per_TPa": [5.87, 5.87, 4.69], "longitudinal_sound_speed_km_per_s": 4.2, "transverse_sound_speed_km_per_s": 2.17, "mean_sound_speed_km_per_s": 2.42, "debye_temperature_K": 251, "minimum_lattice_thermal_conductivity_W_per_m_K": 0.57}, "structure": {"cell": {"a": 4.056, "c": 33.552}, "sites": [["Cd", "1a", 0, 0, 0], ["Cd", "1a", 0, 0, 0.2086], ["Zn", "1a", 0, 0, 0.4083], ["Zn", "1a", 0, 0, 0.6026], ["Zn", "1a", 0, 0, 0.7969], ["Zn", "1b", "1/3", "2/3", 0.1024], ["Zn", "1b", "1/3", "2/3", 0.3112], ["Zn", "1b", "1/3", "2/3", 0.5055], ["Zn", "1b", "1/3", "2/3", 0.6997], ["Zn", "1b", "1/3", "2/3", 0.8938], ["Se", "1a", 0, 0, 0.0787], ["Se", "1a", 0, 0, 0.2872], ["Se", "1a", 0, 0, 0.4816], ["Se", "1a", 0, 0, 0.6758], ["Se", "1a", 0, 0, 0.8701], ["Se", "1b", "1/3", "2/3", 0.1753], ["Se", "1b", "1/3", "2/3", 0.3844], ["Se", "1b", "1/3", "2/3", 0.5787], ["Se", "1b", "1/3", "2/3", 0.773], ["Se", "1b", "1/3", "2/3", 0.9667]], "relaxed_in": "r²SCAN", "starting_structure": "a calculated one from the Alexandria database"}, "ground_state": {"method": "r²SCAN", "program": "dft", "energy_above_hull_meV_per_atom": 20, "magnetic_order": "none"}, "notes_on_the_results": {"notes": ["The remaining notes are on the crystal's structure and ground state.", "Another structure of this formula, one from the Materials Project in space group I-4m2, lies 11 meV per atom below the crystal."]}, "run_times": {"this_property": ["r²SCAN relaxation in a fixed cell for the elastic constants, 5 runs (20 atoms, 49 k-points): from 12 s (1 step) to 54 s (4 steps) on 16 vCPUs (AMD EPYC), summing to 3.0 min."]}}